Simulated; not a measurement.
{"formula": "SrCaPt10", "space_group": "Pmmm", "property": "plasma frequency and Fermi velocity", "method": {"name": "r²SCAN", "program": "The DFT code and BoltzTraP2 26.3.1", "known_error": "In our tests on 28 metals, its plasma frequencies missed the measured ones by 13% in the median and were mostly too high, most of all in the magnets Fe and FeSn, at 1.7 and 2.6 times the measured."}, "notes": ["BoltzTraP2 interpolated the bands from 1089 irreducible k-points. The sums over the Fermi surface are at 300 K, without spin–orbit coupling. The plasma frequency is Drude's, unscreened. All electrons are taken to have one mean free path λ, which isn't calculated. Correlations that make electrons heavier are left out."], "structure": {"cell": {"a": 4.37, "b": 5.402, "c": 9.36}, "sites": [["Sr", "1a", 0, 0, 0], ["Ca", "1g", 0, 0.5, 0.5], ["Pt", "1d", 0.5, 0, 0.5], ["Pt", "1f", 0.5, 0.5, 0], ["Pt", "2q", 0, 0, 0.3374], ["Pt", "2r", 0, 0.5, 0.1715], ["Pt", "4v", 0.5, 0.2506, 0.252]], "relaxed_in": "r²SCAN", "starting_structure": "a calculated one from the Alexandria database"}, "values": {"plasma_frequency_eV": 4.78, "rms_fermi_velocity_1e5_m_per_s": 5.59, "resistivity_times_mean_free_path_1e-16_ohm_m2": 12.8, "lowest_plasma_frequency_eV": 4.41, "highest_plasma_frequency_eV": 5.4, "resistivity_times_mean_free_path_along_best_axis_1e-16_ohm_m2": 9.46, "resistivity_times_mean_free_path_along_worst_axis_1e-16_ohm_m2": 15.9}, "ground_state": {"method": "r²SCAN", "program": "dft", "energy_above_hull_meV_per_atom": 2, "magnetic_order": "none"}, "notes_on_the_results": {"notes": ["The plasma frequency is 5.40 eV along a, 4.47 along b and 4.41 along c, with a root mean square of 4.78. On their own k-mesh, these sums have 0.52 states per eV and atom at the Fermi level.", "The resistivity times λ is 9.46 × 10⁻¹⁶ Ω m² along a, 15.2 along b and 15.9 along c, with a harmonic mean of 12.8."]}, "run_times": {"this_property": ["r²SCAN single point with band energies, 8 runs (12 atoms, 210 k-points): from 11 s (bands at 72 k-points) to 34 s (bands at 320 k-points) on 16 vCPUs (AMD EPYC), summing to 3.3 min.", "BoltzTraP2, band interpolation and Boltzmann transport, 4 runs (12 atoms, 8 bands): from 5 s (72 irreducible k-points) to 13 s (1,089 irreducible k-points) on 4 vCPUs (AMD EPYC), summing to 30 s.", "Together these used 54 vCPU-minutes."]}}